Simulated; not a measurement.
{"material": "amorphous Dy₂Si₂O₇ on GaN", "family": "amorphous insulators on GaN and silicon carbide", "design": {"channel": "GaN", "host": "Dy", "guest": "Si", "share": 0.5, "nitrogen": 0}, "what": "one periodic stack of amorphous Dy₂Si₂O₇ and GaN(0001), with two interfaces", "formula": "Dy20Ga120H18N120O79Si20", "method": "Quenched from the melt with the learned potential PET-MAD, and partly relaxed in r²SCAN (our DFT code) with the channel's inner planes held. The barriers use this stack's line-up, HSE06 edges for the channel, and dielectric-dependent PBE0 edges for the vibrating glass. The channel is two mirrored halves, whose backs are capped with hydrogen and face each other across a gap.", "check_against_measurements": {"summary": "Barriers for holes were compared with 18 photoemission values from three groups, mostly of simple oxides on GaN. A change of insulator within one group's values was 0.63 eV off, against 1.03 eV for predicting no change, but among the metal oxides alone it was hardly better than predicting no change. Barriers for electrons failed the same check (1.6 eV off, no better than no change), and oxynitrides, the interface's own dipole and the other properties are unchecked.", "properties": {"barrier for holes": {"bar": "missed, with an error in a change of 0.63 eV, where 0.5 was allowed and predicting no change gives 1.03", "least_change_taken_as_resolved": "0.65 eV"}}, "failed": {"barrier for electrons": "an error in a change of 1.63 eV, against a bar of 0.50 and 1.60 for predicting no change"}}, "known_limit": "Against 12 measured cases on GaN and SiC, ten of this method's conduction edges were within about 0.8 eV, as often high as low. MgO's was about 3 eV too low, and that of an oxide of Al and Ti 1.5 eV too high. So a change in the barrier for electrons between insulators was no better than predicting none. Where our DFT code holds a lanthanide's 4f shell in the core, it uses pslibrary's PAW files with an added f projector. That projector was set by agreement with VASP, so a repeat in VASP isn't wholly independent.", "caveats": ["The learned potential treated Dy as Y. DFT has Dy with its 4f shell in the core, so the edges leave out any 4f levels.", "By our own rule, a cell is partly crystallised if its cations' strongest Bragg peak is over half a perfect crystal's. Glassy ones have 0.15 to 0.4 of it, and some lie between.", "The hybrid's gaps of these glasses can miss those of real films by about 2 eV either way. Silica's is 9.9 eV against a measured 8.9 (Afanas'ev and Stesmans, 2000), and MgO's barriers on GaN are 2.3 eV for holes and 0.1 for electrons, against a measured 1.2 and 2.8 (Supardan and colleagues, 2019)."], "against_photoemission": "This very pair wasn't compared. In the check's SiO₂ on GaN, the barrier for holes is within 0.1 eV of the median of 2 series of measurements (whose values span 1.2 eV). This design may miss by another amount.", "quench_ps": 13.8, "partly_crystallised": false, "strongest_bragg_peak_of_the_cations": 0.173, "barriers_ev": {"electrons": 2.674, "holes": 1.431}, "r2scan_gap_at_one_k_point_ev": 2.275, "largest_force_left_ev_angstrom": 0.066, "structure_from_learned_potential": {"lattice_angstrom": [[9.567, 5.524, 0.0], [-9.567, 5.524, 0.0], [0.0, 0.0, 46.145]], "sites_fractional": [["Ga", 0.0009, 0.502, 0.6044], ["Ga", 0.1691, 0.8349, 0.6054], ["Ga", 0.0019, 0.0068, 0.6083], ["Ga", 0.1715, 0.3375, 0.6098], ["Ga", 0.3377, 0.6719, 0.6065], ["Ga", 0.3391, 0.1733, 0.6059], ["Ga", 0.4988, 0.503, 0.6114], ["Ga", 0.668, 0.8388, 0.6068], ["Ga", 0.5022, 0.0033, 0.6089], ["Ga", 0.6688, 0.3403, 0.6089], ["Ga", 0.8373, 0.6698, 0.6071], ["Ga", 0.8338, 0.1754, 0.6109], ["N", 0.1709, 0.6697, 0.5929], ["N", 0.336, 0.0018, 0.5939], ["N", 0.1689, 0.171, 0.5942], ["N", 0.3353, 0.5035, 0.5946], ["N", 0.5026, 0.8381, 0.593], ["N", 0.5043, 0.3422, 0.5939], ["N", 0.6682, 0.6693, 0.5958], ["N", 0.835, 0.0077, 0.5952], ["N", 0.6673, 0.1712, 0.5953], ["N", 0.8336, 0.5036, 0.5927], ["N", 0.0025, 0.8396, 0.5937], ["N", 0.0031, 0.3348, 0.5945], ["Ga", 0.1677, 0.667, 0.5509], ["Ga", 0.3344, 0.0004, 0.5515], ["Ga", 0.1667, 0.1674, 0.5519], ["Ga", 0.3337, 0.4997, 0.5523], ["Ga", 0.5003, 0.8342, 0.5513], ["Ga", 0.5014, 0.3356, 0.552], ["Ga", 0.666, 0.666, 0.5525], ["Ga", 0.8338, 0.0017, 0.5523], ["Ga", 0.6671, 0.1674, 0.5526], ["Ga", 0.8324, 0.5, 0.5511], ["Ga", 1.0, 0.8344, 0.5515], ["Ga", 0.0005, 0.3323, 0.5521], ["N", 0.0, 0.5, 0.5379], ["N", 0.1667, 0.8333, 0.5379], ["N", 0.0, 0.0, 0.5379], ["N", 0.1667, 0.3333, 0.5379], ["N", 0.3333, 0.6667, 0.5379], ["N", 0.3333, 0.1667, 0.5379], ["N", 0.5, 0.5, 0.5379], ["N", 0.6667, 0.8333, 0.5379], ["N", 0.5, 0.0, 0.5379], ["N", 0.6667, 0.3333, 0.5379], ["N", 0.8333, 0.6667, 0.5379], ["N", 0.8333, 0.1667, 0.5379], ["Ga", 0.0, 0.5, 0.4955], ["Ga", 0.1667, 0.8333, 0.4955], ["Ga", 0.0, 0.0, 0.4955], ["Ga", 0.1667, 0.3333, 0.4955], ["Ga", 0.3333, 0.6667, 0.4955], ["Ga", 0.3333, 0.1667, 0.4955], ["Ga", 0.5, 0.5, 0.4955], ["Ga", 0.6667, 0.8333, 0.4955], ["Ga", 0.5, 0.0, 0.4955], ["Ga", 0.6667, 0.3333, 0.4955], ["Ga", 0.8333, 0.6667, 0.4955], ["Ga", 0.8333, 0.1667, 0.4955], ["N", 0.1667, 0.6667, 0.4816], ["N", 0.3333, 1.0, 0.4816], ["N", 0.1667, 0.1667, 0.4816], ["N", 0.3333, 0.5, 0.4816], ["N", 0.5, 0.8333, 0.4816], ["N", 0.5, 0.3333, 0.4816], ["N", 0.6667, 0.6667, 0.4816], ["N", 0.8333, 1.0, 0.4816], ["N", 0.6667, 0.1667, 0.4816], ["N", 0.8333, 0.5, 0.4816], ["N", 0.0, 0.8333, 0.4816], ["N", 1.0, 0.3333, 0.4816], ["Ga", 0.1667, 0.6667, 0.4392], ["Ga", 0.3333, 1.0, 0.4392], ["Ga", 0.1667, 0.1667, 0.4392], ["Ga", 0.3333, 0.5, 0.4392], ["Ga", 0.5, 0.8333, 0.4392], ["Ga", 0.5, 0.3333, 0.4392], ["Ga", 0.6667, 0.6667, 0.4392], ["Ga", 0.8333, 1.0, 0.4392], ["Ga", 0.6667, 0.1667, 0.4392], ["Ga", 0.8333, 0.5, 0.4392], ["Ga", 0.0, 0.8333, 0.4392], ["Ga", 1.0, 0.3333, 0.4392], ["N", 0.0, 0.5, 0.4253], ["N", 0.1667, 0.8333, 0.4253], ["N", 0.0, 0.0, 0.4253], ["N", 0.1667, 0.3333, 0.4253], ["N", 0.3333, 0.6667, 0.4253], ["N", 0.3333, 0.1667, 0.4253], ["N", 0.5, 0.5, 0.4253], ["N", 0.6667, 0.8333, 0.4253], ["N", 0.5, 0.0, 0.4253], ["N", 0.6667, 0.3333, 0.4253], ["N", 0.8333, 0.6667, 0.4253], ["N", 0.8333, 0.1667, 0.4253], ["Ga", 0.0, 0.5, 0.3829], ["Ga", 0.1667, 0.8333, 0.3829], ["Ga", 0.0, 0.0, 0.3829], ["Ga", 0.1667, 0.3333, 0.3829], ["Ga", 0.3333, 0.6667, 0.3829], ["Ga", 0.3333, 0.1667, 0.3829], ["Ga", 0.5, 0.5, 0.3829], ["Ga", 0.6667, 0.8333, 0.3829], ["Ga", 0.5, 0.0, 0.3829], ["Ga", 0.6667, 0.3333, 0.3829], ["Ga", 0.8333, 0.6667, 0.3829], ["Ga", 0.8333, 0.1667, 0.3829], ["N", 0.1667, 0.6667, 0.369], ["N", 0.3333, 1.0, 0.369], ["N", 0.1667, 0.1667, 0.369], ["N", 0.3333, 0.5, 0.369], ["N", 0.5, 0.8333, 0.369], ["N", 0.5, 0.3333, 0.369], ["N", 0.6667, 0.6667, 0.369], ["N", 0.8333, 1.0, 0.369], ["N", 0.6667, 0.1667, 0.369], ["N", 0.8333, 0.5, 0.369], ["N", 0.0, 0.8333, 0.369], ["N", 1.0, 0.3333, 0.369], ["H", 0.3333, 1.0, 0.3469], ["H", 0.1667, 0.1667, 0.3469], ["H", 0.3333, 0.5, 0.3469], ["H", 0.5, 0.8333, 0.3469], ["H", 0.6667, 0.6667, 0.3469], ["H", 0.6667, 0.1667, 0.3469], ["H", 0.8333, 0.5, 0.3469], ["H", 0.0, 0.8333, 0.3469], ["H", 1.0, 0.3333, 0.3469], ["Ga", 0.0009, 0.4947, 0.0002], ["Ga", 0.1679, 0.8281, 0.9966], ["Ga", 0.9976, 0.9947, 0.0059], ["Ga", 0.1595, 0.3301, 0.0033], ["Ga", 0.329, 0.6607, 0.9975], ["Ga", 0.3325, 0.1623, 0.0016], ["Ga", 0.4927, 0.4936, 0.0022], ["Ga", 0.6593, 0.82, 0.9991], ["Ga", 0.4953, 0.9968, 0.9996], ["Ga", 0.6627, 0.3289, 0.9988], ["Ga", 0.8264, 0.6574, 0.0011], ["Ga", 0.8346, 0.1671, 0.9991], ["N", 0.1645, 0.6626, 0.0136], ["N", 0.3296, 0.9951, 0.0144], ["N", 0.1646, 0.1616, 0.0145], ["N", 0.3282, 0.4963, 0.0149], ["N", 0.4994, 0.8313, 0.0125], ["N", 0.4988, 0.3302, 0.0147], ["N", 0.6619, 0.6613, 0.0153], ["N", 0.8278, 0.9934, 0.0119], ["N", 0.6659, 0.1628, 0.0129], ["N", 0.8312, 0.493, 0.0134], ["N", 0.9971, 0.8267, 0.0126], ["N", 0.9931, 0.327, 0.0161], ["Ga", 0.1669, 0.6662, 0.0555], ["Ga", 0.3327, 0.9986, 0.0561], ["Ga", 0.168, 0.1673, 0.0573], ["Ga", 0.3332, 0.501, 0.0566], ["Ga", 0.4994, 0.8329, 0.0554], ["Ga", 0.5009, 0.3333, 0.0566], ["Ga", 0.6662, 0.6664, 0.0569], ["Ga", 0.8309, 0.9994, 0.0563], ["Ga", 0.6665, 0.1664, 0.0556], ["Ga", 0.8331, 0.498, 0.0559], ["Ga", 0.0007, 0.8308, 0.0563], ["Ga", 0.9986, 0.333, 0.0572], ["N", 0.0, 0.5, 0.0702], ["N", 0.1667, 0.8333, 0.0702], ["N", 0.0, 0.0, 0.0702], ["N", 0.1667, 0.3333, 0.0702], ["N", 0.3333, 0.6667, 0.0702], ["N", 0.3333, 0.1667, 0.0702], ["N", 0.5, 0.5, 0.0702], ["N", 0.6667, 0.8333, 0.0702], ["N", 0.5, 0.0, 0.0702], ["N", 0.6667, 0.3333, 0.0702], ["N", 0.8333, 0.6667, 0.0702], ["N", 0.8333, 0.1667, 0.0702], ["Ga", 0.0, 0.5, 0.1126], ["Ga", 0.1667, 0.8333, 0.1126], ["Ga", 0.0, 0.0, 0.1126], ["Ga", 0.1667, 0.3333, 0.1126], ["Ga", 0.3333, 0.6667, 0.1126], ["Ga", 0.3333, 0.1667, 0.1126], ["Ga", 0.5, 0.5, 0.1126], ["Ga", 0.6667, 0.8333, 0.1126], ["Ga", 0.5, 0.0, 0.1126], ["Ga", 0.6667, 0.3333, 0.1126], ["Ga", 0.8333, 0.6667, 0.1126], ["Ga", 0.8333, 0.1667, 0.1126], ["N", 0.1667, 0.6667, 0.1264], ["N", 0.3333, 1.0, 0.1264], ["N", 0.1667, 0.1667, 0.1264], ["N", 0.3333, 0.5, 0.1264], ["N", 0.5, 0.8333, 0.1264], ["N", 0.5, 0.3333, 0.1264], ["N", 0.6667, 0.6667, 0.1264], ["N", 0.8333, 1.0, 0.1264], ["N", 0.6667, 0.1667, 0.1264], ["N", 0.8333, 0.5, 0.1264], ["N", 0.0, 0.8333, 0.1264], ["N", 1.0, 0.3333, 0.1264], ["Ga", 0.1667, 0.6667, 0.1688], ["Ga", 0.3333, 1.0, 0.1688], ["Ga", 0.1667, 0.1667, 0.1688], ["Ga", 0.3333, 0.5, 0.1688], ["Ga", 0.5, 0.8333, 0.1688], ["Ga", 0.5, 0.3333, 0.1688], ["Ga", 0.6667, 0.6667, 0.1688], ["Ga", 0.8333, 1.0, 0.1688], ["Ga", 0.6667, 0.1667, 0.1688], ["Ga", 0.8333, 0.5, 0.1688], ["Ga", 0.0, 0.8333, 0.1688], ["Ga", 1.0, 0.3333, 0.1688], ["N", 0.0, 0.5, 0.1827], ["N", 0.1667, 0.8333, 0.1827], ["N", 0.0, 0.0, 0.1827], ["N", 0.1667, 0.3333, 0.1827], ["N", 0.3333, 0.6667, 0.1827], ["N", 0.3333, 0.1667, 0.1827], ["N", 0.5, 0.5, 0.1827], ["N", 0.6667, 0.8333, 0.1827], ["N", 0.5, 0.0, 0.1827], ["N", 0.6667, 0.3333, 0.1827], ["N", 0.8333, 0.6667, 0.1827], ["N", 0.8333, 0.1667, 0.1827], ["Ga", 0.0, 0.5, 0.2251], ["Ga", 0.1667, 0.8333, 0.2251], ["Ga", 0.0, 0.0, 0.2251], ["Ga", 0.1667, 0.3333, 0.2251], ["Ga", 0.3333, 0.6667, 0.2251], ["Ga", 0.3333, 0.1667, 0.2251], ["Ga", 0.5, 0.5, 0.2251], ["Ga", 0.6667, 0.8333, 0.2251], ["Ga", 0.5, 0.0, 0.2251], ["Ga", 0.6667, 0.3333, 0.2251], ["Ga", 0.8333, 0.6667, 0.2251], ["Ga", 0.8333, 0.1667, 0.2251], ["N", 0.1667, 0.6667, 0.239], ["N", 0.3333, 1.0, 0.239], ["N", 0.1667, 0.1667, 0.239], ["N", 0.3333, 0.5, 0.239], ["N", 0.5, 0.8333, 0.239], ["N", 0.5, 0.3333, 0.239], ["N", 0.6667, 0.6667, 0.239], ["N", 0.8333, 1.0, 0.239], ["N", 0.6667, 0.1667, 0.239], ["N", 0.8333, 0.5, 0.239], ["N", 0.0, 0.8333, 0.239], ["N", 1.0, 0.3333, 0.239], ["H", 0.3333, 1.0, 0.2611], ["H", 0.1667, 0.1667, 0.2611], ["H", 0.3333, 0.5, 0.2611], ["H", 0.5, 0.8333, 0.2611], ["H", 0.6667, 0.6667, 0.2611], ["H", 0.6667, 0.1667, 0.2611], ["H", 0.8333, 0.5, 0.2611], ["H", 0.0, 0.8333, 0.2611], ["H", 1.0, 0.3333, 0.2611], ["O", 0.6283, 0.2989, 0.9583], ["Dy", 0.2902, 0.3276, 0.9326], ["O", 0.8676, 0.445, 0.7328], ["O", 0.8306, 0.1353, 0.7554], ["O", 0.3551, 0.1689, 0.645], ["O", 0.9938, 0.7562, 0.7745], ["O", 0.3281, 0.2907, 0.7934], ["O", 0.4905, 0.5055, 0.9621], ["O", 0.6147, 0.9248, 0.8475], ["O", 0.194, 0.1536, 0.9008], ["O", 0.6484, 0.4777, 0.7491], ["O", 0.8802, 0.3351, 0.9176], ["Si", 0.5831, 0.999, 0.8744], ["Dy", 0.7809, 0.4792, 0.9232], ["Si", 0.0337, 0.0258, 0.8957], ["O", 0.9543, 0.0472, 0.869], ["O", 0.9318, 0.985, 0.9235], ["O", 0.9476, 0.3109, 0.8598], ["Dy", 0.4966, 0.3273, 0.6745], ["Dy", 0.284, 0.2648, 0.7422], ["O", 0.202, 0.7952, 0.7439], ["Dy", 0.0844, 0.9269, 0.7396], ["O", 0.2483, 0.861, 0.8017], ["Si", 0.5092, 0.8394, 0.6602], ["O", 0.3449, 0.6706, 0.959], ["O", 0.6482, 0.5794, 0.9161], ["Dy", 0.3181, 0.5203, 0.6783], ["Si", 0.7047, 0.3691, 0.738], ["Dy", 0.999, 0.1928, 0.6763], ["O", 0.6703, 0.2575, 0.7637], ["Si", 0.8938, 0.0509, 0.7379], ["O", 0.8254, 0.7084, 0.8656], ["Dy", 0.1623, 0.4363, 0.8752], ["O", 0.0548, 0.1969, 0.8113], ["O", 0.2227, 0.6116, 0.8351], ["O", 0.8774, 0.9143, 0.7552], ["O", 0.5049, 0.8094, 0.6943], ["O", 0.2132, 0.6479, 0.8893], ["O", 0.4395, 0.4405, 0.7132], ["Si", 0.6995, 0.1313, 0.7727], ["O", 0.7625, 0.8022, 0.8186], ["O", 0.1294, 0.313, 0.9647], ["O", 0.4665, 0.1522, 0.8054], ["O", 0.4757, 0.3226, 0.8581], ["Dy", 0.4592, 0.7763, 0.7415], ["O", 0.0768, 0.9057, 0.8856], ["O", 0.0633, 0.1516, 0.7335], ["O", 0.2885, 0.1468, 0.7056], ["O", 0.8332, 0.0099, 0.705], ["O", 0.0418, 0.3855, 0.6963], ["Dy", 0.0889, 0.5596, 0.7276], ["Dy", 0.7751, 0.7043, 0.7784], ["O", 0.5875, 0.6702, 0.749], ["Dy", 0.3107, 0.7916, 0.9302], ["O", 0.152, 0.8112, 0.6468], ["O", 0.9585, 0.6527, 0.9072], ["Dy", 0.8542, 0.0541, 0.8321], ["Si", 0.9736, 0.7378, 0.8787], ["O", 0.2864, 0.3884, 0.8419], ["O", 0.9928, 0.458, 0.9614], ["O", 0.1806, 0.341, 0.6499], ["Si", 0.0097, 0.6718, 0.6583], ["Si", 0.1443, 0.7624, 0.7776], ["O", 0.2499, 0.0749, 0.7678], ["Dy", 0.8123, 0.8231, 0.6779], ["O", 0.4871, 0.021, 0.9595], ["Si", 0.2466, 0.6002, 0.8], ["O", 0.9937, 0.5299, 0.6434], ["Dy", 0.6422, 0.3121, 0.8328], ["Dy", 0.8417, 0.3789, 0.6788], ["O", 0.7496, 0.3661, 0.8764], ["Dy", 0.7423, 0.9841, 0.9286], ["Si", 0.4803, 0.1589, 0.947], ["O", 0.8484, 0.2104, 0.6506], ["O", 0.4535, 0.1475, 0.9132], ["Si", 0.8341, 0.2858, 0.8842], ["O", 0.1827, 0.8298, 0.9585], ["O", 0.2934, 0.5836, 0.7234], ["O", 0.6523, 0.8421, 0.6475], ["O", 0.7237, 0.1473, 0.8077], ["O", 0.677, 0.3601, 0.6483], ["O", 0.2257, 0.449, 0.7919], ["Si", 0.311, 0.1288, 0.8005], ["O", 0.526, 0.9078, 0.9042], ["O", 0.5555, 0.594, 0.8513], ["Si", 0.5908, 0.5594, 0.7264], ["O", 0.3691, 0.6944, 0.6471], ["O", 0.7429, 0.113, 0.8881], ["O", 0.3538, 0.181, 0.9617], ["O", 0.54, 0.1049, 0.8583], ["O", 0.6354, 0.3053, 0.707], ["O", 0.4789, 0.4939, 0.6513], ["Si", 0.6412, 0.6267, 0.9481], ["Si", 0.2123, 0.3169, 0.8106], ["O", 0.0531, 0.6993, 0.8535], ["O", 0.1171, 0.6005, 0.7819], ["O", 0.3951, 0.7252, 0.79], ["O", 0.3274, 0.878, 0.8585], ["O", 0.8606, 0.172, 0.9584], ["O", 0.0119, 0.88, 0.6972], ["O", 0.0019, 0.6258, 0.6912], ["O", 0.3655, 0.4511, 0.8922], ["O", 0.102, 0.3442, 0.917], ["O", 0.0032, 0.0148, 0.6489], ["Dy", 0.1866, 0.0078, 0.6692], ["O", 0.6981, 0.6283, 0.7006], ["Si", 0.4339, 0.4415, 0.862], ["Si", 0.2065, 0.7184, 0.8587], ["Si", 0.7159, 0.6644, 0.8393], ["O", 0.7714, 0.6144, 0.9633], ["O", 0.2265, 0.0828, 0.8301], ["O", 0.7184, 0.5474, 0.8175], ["Si", 0.9968, 0.3288, 0.9442], ["Dy", 0.4691, 0.9461, 0.8141], ["O", 0.4999, 0.972, 0.6484], ["Dy", 0.3256, 0.0862, 0.8715], ["O", 0.6665, 0.7862, 0.9578], ["O", 0.8771, 0.6914, 0.6475], ["O", 0.5626, 0.9803, 0.7671]]}, "structure_after_r2scan": {"lattice_angstrom": [[9.567, 5.524, 0.0], [-9.567, 5.524, 0.0], [0.0, 0.0, 46.145]], "sites_fractional": [["Ga", 0.0008, 0.502, 0.6046], ["Ga", 0.169, 0.8342, 0.6058], ["Ga", 0.0028, 0.0067, 0.6083], ["Ga", 0.1723, 0.3366, 0.6096], ["Ga", 0.3379, 0.6711, 0.6066], ["Ga", 0.3395, 0.1725, 0.6061], ["Ga", 0.4987, 0.5026, 0.6114], ["Ga", 0.668, 0.8382, 0.6067], ["Ga", 0.5022, 0.0024, 0.6091], ["Ga", 0.669, 0.3398, 0.609], ["Ga", 0.8369, 0.6698, 0.6071], ["Ga", 0.8353, 0.1748, 0.6112], ["N", 0.171, 0.6694, 0.5932], ["N", 0.3361, 0.0008, 0.594], ["N", 0.1698, 0.1704, 0.594], ["N", 0.3357, 0.5035, 0.5945], ["N", 0.5025, 0.8375, 0.593], ["N", 0.5044, 0.3417, 0.594], ["N", 0.6682, 0.6691, 0.5956], ["N", 0.8357, 0.0074, 0.5952], ["N", 0.6681, 0.1705, 0.5956], ["N", 0.8338, 0.5037, 0.5927], ["N", 0.0031, 0.8393, 0.5937], ["N", 0.0037, 0.3352, 0.5947], ["Ga", 0.1678, 0.6671, 0.5511], ["Ga", 0.3344, 0.0002, 0.5517], ["Ga", 0.1669, 0.1674, 0.552], ["Ga", 0.3338, 0.4998, 0.5523], ["Ga", 0.5002, 0.8342, 0.5514], ["Ga", 0.5014, 0.3355, 0.5521], ["Ga", 0.666, 0.6659, 0.5525], ["Ga", 0.834, 0.0019, 0.5524], ["Ga", 0.6672, 0.1673, 0.5528], ["Ga", 0.8323, 0.5, 0.5512], ["Ga", 0.0001, 0.8345, 0.5516], ["Ga", 0.0005, 0.3324, 0.5523], ["N", 0.0, 0.5, 0.5379], ["N", 0.1667, 0.8333, 0.5379], ["N", 0.0, 0.0, 0.5379], ["N", 0.1667, 0.3333, 0.5379], ["N", 0.3333, 0.6667, 0.5379], ["N", 0.3333, 0.1667, 0.5379], ["N", 0.5, 0.5, 0.5379], ["N", 0.6667, 0.8333, 0.5379], ["N", 0.5, 0.0, 0.5379], ["N", 0.6667, 0.3333, 0.5379], ["N", 0.8333, 0.6667, 0.5379], ["N", 0.8333, 0.1667, 0.5379], ["Ga", 0.0, 0.5, 0.4955], ["Ga", 0.1667, 0.8333, 0.4955], ["Ga", 0.0, 0.0, 0.4955], ["Ga", 0.1667, 0.3333, 0.4955], ["Ga", 0.3333, 0.6667, 0.4955], ["Ga", 0.3333, 0.1667, 0.4955], ["Ga", 0.5, 0.5, 0.4955], ["Ga", 0.6667, 0.8333, 0.4955], ["Ga", 0.5, 0.0, 0.4955], ["Ga", 0.6667, 0.3333, 0.4955], ["Ga", 0.8333, 0.6667, 0.4955], ["Ga", 0.8333, 0.1667, 0.4955], ["N", 0.1667, 0.6667, 0.4816], ["N", 0.3333, 1.0, 0.4816], ["N", 0.1667, 0.1667, 0.4816], ["N", 0.3333, 0.5, 0.4816], ["N", 0.5, 0.8333, 0.4816], ["N", 0.5, 0.3333, 0.4816], ["N", 0.6667, 0.6667, 0.4816], ["N", 0.8333, 1.0, 0.4816], ["N", 0.6667, 0.1667, 0.4816], ["N", 0.8333, 0.5, 0.4816], ["N", 0.0, 0.8333, 0.4816], ["N", 1.0, 0.3333, 0.4816], ["Ga", 0.1667, 0.6667, 0.4392], ["Ga", 0.3333, 1.0, 0.4392], ["Ga", 0.1667, 0.1667, 0.4392], ["Ga", 0.3333, 0.5, 0.4392], ["Ga", 0.5, 0.8333, 0.4392], ["Ga", 0.5, 0.3333, 0.4392], ["Ga", 0.6667, 0.6667, 0.4392], ["Ga", 0.8333, 1.0, 0.4392], ["Ga", 0.6667, 0.1667, 0.4392], ["Ga", 0.8333, 0.5, 0.4392], ["Ga", 0.0, 0.8333, 0.4392], ["Ga", 1.0, 0.3333, 0.4392], ["N", 0.0, 0.5, 0.4253], ["N", 0.1667, 0.8333, 0.4253], ["N", 0.0, 0.0, 0.4253], ["N", 0.1667, 0.3333, 0.4253], ["N", 0.3333, 0.6667, 0.4253], ["N", 0.3333, 0.1667, 0.4253], ["N", 0.5, 0.5, 0.4253], ["N", 0.6667, 0.8333, 0.4253], ["N", 0.5, 0.0, 0.4253], ["N", 0.6667, 0.3333, 0.4253], ["N", 0.8333, 0.6667, 0.4253], ["N", 0.8333, 0.1667, 0.4253], ["Ga", 0.0, 0.5, 0.3829], ["Ga", 0.1667, 0.8333, 0.3829], ["Ga", 0.0, 0.0, 0.3829], ["Ga", 0.1667, 0.3333, 0.3829], ["Ga", 0.3333, 0.6667, 0.3829], ["Ga", 0.3333, 0.1667, 0.3829], ["Ga", 0.5, 0.5, 0.3829], ["Ga", 0.6667, 0.8333, 0.3829], ["Ga", 0.5, 0.0, 0.3829], ["Ga", 0.6667, 0.3333, 0.3829], ["Ga", 0.8333, 0.6667, 0.3829], ["Ga", 0.8333, 0.1667, 0.3829], ["N", 0.1667, 0.6667, 0.369], ["N", 0.3333, 1.0, 0.369], ["N", 0.1667, 0.1667, 0.369], ["N", 0.3333, 0.5, 0.369], ["N", 0.5, 0.8333, 0.369], ["N", 0.5, 0.3333, 0.369], ["N", 0.6667, 0.6667, 0.369], ["N", 0.8333, 1.0, 0.369], ["N", 0.6667, 0.1667, 0.369], ["N", 0.8333, 0.5, 0.369], ["N", 0.0, 0.8333, 0.369], ["N", 1.0, 0.3333, 0.369], ["H", 0.3333, 1.0, 0.3469], ["H", 0.1667, 0.1667, 0.3469], ["H", 0.3333, 0.5, 0.3469], ["H", 0.5, 0.8333, 0.3469], ["H", 0.6667, 0.6667, 0.3469], ["H", 0.6667, 0.1667, 0.3469], ["H", 0.8333, 0.5, 0.3469], ["H", 0.0, 0.8333, 0.3469], ["H", 1.0, 0.3333, 0.3469], ["Ga", 0.0012, 0.4957, 1.0], ["Ga", 0.168, 0.8295, 0.9965], ["Ga", 0.9982, 0.9958, 0.0054], ["Ga", 0.1598, 0.3311, 0.0028], ["Ga", 0.3293, 0.6628, 0.9971], ["Ga", 0.3326, 0.1632, 0.0015], ["Ga", 0.4927, 0.4945, 0.0019], ["Ga", 0.6595, 0.821, 0.999], ["Ga", 0.4953, 0.9982, 0.9992], ["Ga", 0.6628, 0.3299, 0.9985], ["Ga", 0.8262, 0.658, 0.0007], ["Ga", 0.8349, 0.1681, 0.999], ["N", 0.1649, 0.6638, 0.0135], ["N", 0.3303, 0.9964, 0.0144], ["N", 0.165, 0.1626, 0.0144], ["N", 0.3284, 0.4977, 0.0145], ["N", 0.4998, 0.8327, 0.0123], ["N", 0.4993, 0.3313, 0.0146], ["N", 0.662, 0.6621, 0.0152], ["N", 0.8282, 0.9944, 0.0119], ["N", 0.6662, 0.1641, 0.0127], ["N", 0.8313, 0.4939, 0.0132], ["N", 0.9967, 0.8273, 0.0125], ["N", 0.9936, 0.3278, 0.016], ["Ga", 0.167, 0.6665, 0.0553], ["Ga", 0.3328, 0.9988, 0.056], ["Ga", 0.168, 0.1674, 0.0571], ["Ga", 0.3331, 0.5012, 0.0563], ["Ga", 0.4993, 0.8331, 0.0552], ["Ga", 0.5009, 0.3336, 0.0565], ["Ga", 0.666, 0.6664, 0.0567], ["Ga", 0.8309, 0.9995, 0.0561], ["Ga", 0.6664, 0.1665, 0.0554], ["Ga", 0.833, 0.4982, 0.0557], ["Ga", 0.0005, 0.8308, 0.0561], ["Ga", 0.9987, 0.3331, 0.0571], ["N", 0.0, 0.5, 0.0702], ["N", 0.1667, 0.8333, 0.0702], ["N", 0.0, 0.0, 0.0702], ["N", 0.1667, 0.3333, 0.0702], ["N", 0.3333, 0.6667, 0.0702], ["N", 0.3333, 0.1667, 0.0702], ["N", 0.5, 0.5, 0.0702], ["N", 0.6667, 0.8333, 0.0702], ["N", 0.5, 0.0, 0.0702], ["N", 0.6667, 0.3333, 0.0702], ["N", 0.8333, 0.6667, 0.0702], ["N", 0.8333, 0.1667, 0.0702], ["Ga", 0.0, 0.5, 0.1126], ["Ga", 0.1667, 0.8333, 0.1126], ["Ga", 0.0, 0.0, 0.1126], ["Ga", 0.1667, 0.3333, 0.1126], ["Ga", 0.3333, 0.6667, 0.1126], ["Ga", 0.3333, 0.1667, 0.1126], ["Ga", 0.5, 0.5, 0.1126], ["Ga", 0.6667, 0.8333, 0.1126], ["Ga", 0.5, 0.0, 0.1126], ["Ga", 0.6667, 0.3333, 0.1126], ["Ga", 0.8333, 0.6667, 0.1126], ["Ga", 0.8333, 0.1667, 0.1126], ["N", 0.1667, 0.6667, 0.1264], ["N", 0.3333, 1.0, 0.1264], ["N", 0.1667, 0.1667, 0.1264], ["N", 0.3333, 0.5, 0.1264], ["N", 0.5, 0.8333, 0.1264], ["N", 0.5, 0.3333, 0.1264], ["N", 0.6667, 0.6667, 0.1264], ["N", 0.8333, 1.0, 0.1264], ["N", 0.6667, 0.1667, 0.1264], ["N", 0.8333, 0.5, 0.1264], ["N", 0.0, 0.8333, 0.1264], ["N", 1.0, 0.3333, 0.1264], ["Ga", 0.1667, 0.6667, 0.1688], ["Ga", 0.3333, 1.0, 0.1688], ["Ga", 0.1667, 0.1667, 0.1688], ["Ga", 0.3333, 0.5, 0.1688], ["Ga", 0.5, 0.8333, 0.1688], ["Ga", 0.5, 0.3333, 0.1688], ["Ga", 0.6667, 0.6667, 0.1688], ["Ga", 0.8333, 1.0, 0.1688], ["Ga", 0.6667, 0.1667, 0.1688], ["Ga", 0.8333, 0.5, 0.1688], ["Ga", 0.0, 0.8333, 0.1688], ["Ga", 1.0, 0.3333, 0.1688], ["N", 0.0, 0.5, 0.1827], ["N", 0.1667, 0.8333, 0.1827], ["N", 0.0, 0.0, 0.1827], ["N", 0.1667, 0.3333, 0.1827], ["N", 0.3333, 0.6667, 0.1827], ["N", 0.3333, 0.1667, 0.1827], ["N", 0.5, 0.5, 0.1827], ["N", 0.6667, 0.8333, 0.1827], ["N", 0.5, 0.0, 0.1827], ["N", 0.6667, 0.3333, 0.1827], ["N", 0.8333, 0.6667, 0.1827], ["N", 0.8333, 0.1667, 0.1827], ["Ga", 0.0, 0.5, 0.2251], ["Ga", 0.1667, 0.8333, 0.2251], ["Ga", 0.0, 0.0, 0.2251], ["Ga", 0.1667, 0.3333, 0.2251], ["Ga", 0.3333, 0.6667, 0.2251], ["Ga", 0.3333, 0.1667, 0.2251], ["Ga", 0.5, 0.5, 0.2251], ["Ga", 0.6667, 0.8333, 0.2251], ["Ga", 0.5, 0.0, 0.2251], ["Ga", 0.6667, 0.3333, 0.2251], ["Ga", 0.8333, 0.6667, 0.2251], ["Ga", 0.8333, 0.1667, 0.2251], ["N", 0.1667, 0.6667, 0.239], ["N", 0.3333, 1.0, 0.239], ["N", 0.1667, 0.1667, 0.239], ["N", 0.3333, 0.5, 0.239], ["N", 0.5, 0.8333, 0.239], ["N", 0.5, 0.3333, 0.239], ["N", 0.6667, 0.6667, 0.239], ["N", 0.8333, 1.0, 0.239], ["N", 0.6667, 0.1667, 0.239], ["N", 0.8333, 0.5, 0.239], ["N", 0.0, 0.8333, 0.239], ["N", 1.0, 0.3333, 0.239], ["H", 0.3333, 1.0, 0.2611], ["H", 0.1667, 0.1667, 0.2611], ["H", 0.3333, 0.5, 0.2611], ["H", 0.5, 0.8333, 0.2611], ["H", 0.6667, 0.6667, 0.2611], ["H", 0.6667, 0.1667, 0.2611], ["H", 0.8333, 0.5, 0.2611], ["H", 0.0, 0.8333, 0.2611], ["H", 1.0, 0.3333, 0.2611], ["O", 0.6279, 0.301, 0.9582], ["Dy", 0.2874, 0.3242, 0.932], ["O", 0.8704, 0.4218, 0.7301], ["O", 0.8284, 0.1366, 0.756], ["O", 0.3564, 0.1672, 0.645], ["O", 0.9914, 0.7575, 0.774], ["O", 0.3265, 0.2948, 0.7933], ["O", 0.4889, 0.5057, 0.9619], ["O", 0.6126, 0.9269, 0.8474], ["O", 0.1895, 0.1527, 0.9001], ["O", 0.6689, 0.4876, 0.7478], ["O", 0.88, 0.3365, 0.9178], ["Si", 0.5826, 0.0014, 0.8743], ["Dy", 0.7753, 0.4776, 0.9226], ["Si", 0.0288, 0.0259, 0.895], ["O", 0.9502, 0.0471, 0.8682], ["O", 0.9262, 0.9858, 0.9227], ["O", 0.947, 0.3143, 0.8601], ["Dy", 0.4961, 0.3289, 0.6742], ["Dy", 0.2814, 0.2718, 0.7422], ["O", 0.1952, 0.7978, 0.7427], ["Dy", 0.0831, 0.9323, 0.74], ["O", 0.2463, 0.8631, 0.8004], ["Si", 0.5086, 0.8368, 0.6604], ["O", 0.3443, 0.6767, 0.9586], ["O", 0.6456, 0.5806, 0.9157], ["Dy", 0.3147, 0.5193, 0.6789], ["Si", 0.7102, 0.3671, 0.7369], ["Dy", 0.0078, 0.1961, 0.6771], ["O", 0.6661, 0.2565, 0.7631], ["Si", 0.8915, 0.0539, 0.7381], ["O", 0.8191, 0.7084, 0.8663], ["Dy", 0.1611, 0.4402, 0.8753], ["O", 0.0515, 0.1953, 0.8107], ["O", 0.216, 0.6127, 0.8345], ["O", 0.8767, 0.9179, 0.7555], ["O", 0.5061, 0.8066, 0.6944], ["O", 0.2099, 0.6509, 0.8888], ["O", 0.4454, 0.4417, 0.7139], ["Si", 0.6971, 0.1327, 0.7731], ["O", 0.76, 0.8035, 0.819], ["O", 0.1276, 0.3104, 0.9644], ["O", 0.4656, 0.1545, 0.8054], ["O", 0.4725, 0.3225, 0.8575], ["Dy", 0.467, 0.7749, 0.7422], ["O", 0.0714, 0.9051, 0.8854], ["O", 0.0603, 0.1565, 0.7331], ["O", 0.2824, 0.1539, 0.7051], ["O", 0.831, 0.0132, 0.7052], ["O", 0.0642, 0.4014, 0.6936], ["Dy", 0.0921, 0.5641, 0.7268], ["Dy", 0.776, 0.7063, 0.7789], ["O", 0.5923, 0.6689, 0.7491], ["Dy", 0.3078, 0.7955, 0.9296], ["O", 0.1492, 0.8103, 0.6471], ["O", 0.9546, 0.6523, 0.9074], ["Dy", 0.8497, 0.0496, 0.8309], ["Si", 0.9681, 0.7372, 0.8788], ["O", 0.2824, 0.3894, 0.8418], ["O", 0.9946, 0.4594, 0.9614], ["O", 0.1841, 0.3379, 0.6493], ["Si", 0.0051, 0.6721, 0.6586], ["Si", 0.1422, 0.7639, 0.7766], ["O", 0.255, 0.0838, 0.7668], ["Dy", 0.8118, 0.828, 0.6781], ["O", 0.4876, 0.0238, 0.9592], ["Si", 0.2425, 0.6005, 0.7995], ["O", 0.9898, 0.5308, 0.6434], ["Dy", 0.6423, 0.3132, 0.8328], ["Dy", 0.8433, 0.3763, 0.6783], ["O", 0.7467, 0.3657, 0.8768], ["Dy", 0.7374, 0.9848, 0.9289], ["Si", 0.4795, 0.1614, 0.9468], ["O", 0.8546, 0.2099, 0.6509], ["O", 0.4524, 0.1536, 0.9131], ["Si", 0.8333, 0.2871, 0.8845], ["O", 0.1832, 0.8363, 0.9584], ["O", 0.2966, 0.585, 0.7247], ["O", 0.6515, 0.8414, 0.6471], ["O", 0.7217, 0.1519, 0.8081], ["O", 0.6774, 0.3586, 0.6483], ["O", 0.2195, 0.4484, 0.7918], ["Si", 0.3115, 0.1336, 0.8], ["O", 0.5225, 0.9093, 0.9039], ["O", 0.5502, 0.594, 0.851], ["Si", 0.5983, 0.5602, 0.7261], ["O", 0.3679, 0.6917, 0.6473], ["O", 0.741, 0.1148, 0.8885], ["O", 0.3525, 0.1818, 0.9617], ["O", 0.537, 0.1053, 0.8584], ["O", 0.6351, 0.307, 0.7062], ["O", 0.4787, 0.4942, 0.6511], ["Si", 0.6391, 0.6273, 0.9478], ["Si", 0.2082, 0.3173, 0.8105], ["O", 0.0454, 0.6977, 0.8533], ["O", 0.1152, 0.6023, 0.7807], ["O", 0.392, 0.7248, 0.7898], ["O", 0.3196, 0.8792, 0.8575], ["O", 0.8589, 0.1727, 0.9583], ["O", 0.0104, 0.8843, 0.6975], ["O", 0.9966, 0.6262, 0.6915], ["O", 0.3629, 0.4494, 0.8921], ["O", 0.1023, 0.3462, 0.9168], ["O", 0.0058, 0.0172, 0.6488], ["Dy", 0.1865, 0.0082, 0.6696], ["O", 0.6989, 0.6318, 0.6996], ["Si", 0.4299, 0.4406, 0.8616], ["Si", 0.2001, 0.7192, 0.8582], ["Si", 0.7113, 0.6647, 0.8396], ["O", 0.7695, 0.6151, 0.9629], ["O", 0.2249, 0.0838, 0.8293], ["O", 0.7157, 0.5489, 0.8178], ["Si", 0.9965, 0.3296, 0.9441], ["Dy", 0.4652, 0.9472, 0.814], ["O", 0.4982, 0.9688, 0.6485], ["Dy", 0.3217, 0.0859, 0.8709], ["O", 0.6649, 0.787, 0.9576], ["O", 0.8747, 0.6938, 0.6475], ["O", 0.5618, 0.9801, 0.7678]]}, "definitions": "The barrier for holes is the channel's valence edge less the insulator's, and that for electrons is the insulator's conduction edge less the channel's. By our own rule, the glass's valence edge passes over one filled level for every 20 anions, which in oxides usually puts it 0.2 to 0.7 eV under the highest, and with nitrogen can put it further. Its conduction edge passes over up to as many empty levels that are spread over fewer than ten atoms.", "run_times": ["r²SCAN and HSE06 on the channel's crystal in our DFT code (4 atoms): 11 s on 16 vCPUs (Intel Xeon).", "melt, quench and vibrations of the glass with PET-MAD, 6 runs (110 atoms): 1,764 to 3,794 s each on 4 vCPUs (AMD EPYC).", "r²SCAN relaxation of the glass in our DFT code, 6 runs (110 atoms): 126 to 556 s each on 16 vCPUs (AMD EPYC, Intel Xeon).", "levels of the glass in our DFT code, once with HSE06 and twice with dielectric-dependent PBE0, 6 runs (110 atoms): 210 to 660 s each on 16 vCPUs (AMD EPYC, Intel Xeon).", "melt and quench of the insulator on the channel with PET-MAD, 10 runs (287 atoms): 1,273 to 1,642 s each on 16 vCPUs (AMD EPYC, Intel Xeon).", "r²SCAN relaxation of the stack in our DFT code, 10 runs (377 atoms): 651 to 1,443 s each on 16 vCPUs (Intel Xeon)."]}